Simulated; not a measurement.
{"material": "amorphous Si₆₀P₂₄B₁₆ oxide", "family": "silicate glasses and oxynitrides", "design": {"base": "Si", "second": "P", "second_percent": 24, "third": "B", "third_percent": 16, "fourth": null, "fourth_percent": 0, "nitrogen": 0}, "nominal_atomic_percent": {"B": 5.26, "O": 67.11, "P": 7.89, "Si": 19.74}, "method": "One cell of this glass, which learned potentials quenched from the melt and DFT then relaxed. One cell's values scatter about the glass's. Springs kept the hot anions from pairing. So fast a quench leaves more disorder than a real glass has, and the composition may really crystallise or unmix. VASP then calculated the cells in r²SCAN+rVV10 at one k-point, without spin. A cell counts as relaxed if no force is over 0.15 eV/Å. A learned potential proposes how the ions follow a strain or a field, and directions in which it slides are pinned. That can leave one cell's modulus a fifth too high. The moduli are Voigt's averages, an upper bound. Neighbours are counted within 1.32 times the cation's usual distance to its three nearest anions, and their means are over the cations. The mean bond length averages each kind of bond's median. The formation energy is from the elements' crystals and molecules, whose runs had their own cutoff and k-meshes, with no correction. The electrons' responses are plain r²SCAN's. The spectrum is of independent electrons on a finer mesh, with the empty bands raised by HSE06's shift. Tauc's line is fitted where α is 30,000 to 200,000 per cm, and no gap is given where it ends well below the cells' lowest transitions. The index is at 633 nm, from ε∞ in a finite field, with that spectrum's dispersion.", "check_against_measurements": {"summary": "Against measurements on dense films and bulk glasses of oxides and oxynitrides, this method's mean error, and its root-mean-square error in a change, were: density 1% low and 5% (45 cases); Young's modulus 18% low and 21% (29 cases); index 1% high and 3% (34 cases); dielectric constant κ 3% low and 37% (76 cases); Tauc gap 13% low and 23% (31 cases, and 1 with no value). Over amorphous materials of all sorts, they were 1% high and 2% for 50 bond lengths, and 1% high and 13% for 53 coordination numbers. No formation energy or thermal conductivity was compared.", "properties": {"density": {"bar": "met", "least_change_taken_as_resolved": "12%"}, "Young's modulus": {"bar": "missed, with an error in a change of 21% (23% among films), against a bar of 11% and 64% for predicting no change", "least_change_taken_as_resolved": "26%"}, "refractive index": {"bar": "missed, with an error in a change of 4.1% among films, against a bar of 3.5% and 19% for predicting no change", "least_change_taken_as_resolved": "7%"}, "dielectric constant κ": {"bar": "missed, with an error in a change of 37% (45% among films), against a bar of 15% and 90% for predicting no change", "least_change_taken_as_resolved": "57%"}, "Tauc gap": {"bar": "missed, with an error in a change of 23%, against a bar of 9% and 39% for predicting no change", "least_change_taken_as_resolved": "26%"}, "mean bond length": {"bar": "missed, with an error in a change of 2.7% among films, against a bar of 2% and 22% for predicting no change", "least_change_taken_as_resolved": "4%"}, "mean coordination number": {"bar": "missed, with an error in a change of 13% (15% among films), against a bar of 10% and 69% for predicting no change", "least_change_taken_as_resolved": "17%"}}}, "atoms_in_the_cell": {"B": 6, "O": 69, "P": 8, "Si": 20}, "density_g_per_cm3": 2.185, "youngs_modulus_gpa": 54.755, "mean_coordination": 3.853, "mean_bond_length_angstrom": 1.566, "formation_energy_ev_per_atom": -2.708, "static_dielectric_constant": 3.859, "refractive_index": 1.466, "tauc_gap_ev": 7.945, "bulk_modulus_gpa": 37.43, "shear_modulus_gpa": 21.794, "electronic_dielectric_constant": 2.126, "hse06_gap_between_levels_at_gamma_ev": 6.62, "failures": [], "structure_from_the_learned_potential": {"cubic_cell_side_angstrom": 11.405, "positions_angstrom": {"B": [[2.937, 1.589, 5.16], [8.757, 10.446, 6.801], [10.064, 7.718, 1.232], [5.115, 4.16, 8.019], [6.376, 0.859, 10.422], [0.506, 1.988, 8.022]], "O": [[2.539, 10.493, 2.459], [2.696, 6.007, 4.524], [10.719, 2.659, 8.037], [0.825, 8.636, 2.344], [3.905, 0.886, 5.972], [4.772, 7.014, 11.046], [3.58, 11.346, 10.934], [6.032, 1.353, 0.28], [9.414, 7.395, 2.37], [0.645, 8.593, 10.598], [1.694, 0.86, 5.142], [4.972, 11.172, 2.012], [6.324, 1.678, 2.665], [8.428, 2.393, 1.518], [10.775, 6.744, 0.548], [0.611, 10.647, 0.822], [9.565, 11.085, 7.69], [8.686, 2.293, 6.357], [5.23, 10.101, 6.424], [5.584, 7.355, 8.543], [9.19, 4.803, 1.399], [6.749, 4.231, 1.855], [1.776, 7.692, 6.443], [2.043, 6.439, 11.348], [8.569, 9.111, 6.909], [11.405, 3.369, 5.075], [0.536, 0.638, 8.253], [0.261, 11.028, 3.177], [10.049, 5.204, 3.978], [5.954, 11.013, 10.065], [2.905, 3.942, 2.812], [7.307, 6.857, 6.655], [4.456, 9.396, 3.984], [4.117, 2.178, 1.514], [1.661, 2.645, 7.886], [4.173, 0.035, 8.457], [6.88, 8.744, 4.865], [2.779, 4.473, 9.794], [0.317, 9.454, 7.944], [0.553, 9.881, 5.421], [7.619, 5.914, 3.725], [10.513, 0.703, 5.184], [2.364, 5.1, 6.982], [5.925, 4.038, 9.127], [9.231, 7.507, 4.937], [8.406, 1.695, 3.906], [6.056, 6.795, 1.854], [4.227, 9.248, 9.662], [8.183, 11.174, 5.785], [10.553, 10.644, 10.04], [9.921, 8.972, 0.673], [0.694, 6.122, 9.523], [3.047, 6.936, 9.11], [3.533, 6.345, 2.057], [7.076, 1.668, 9.613], [5.106, 5.116, 3.702], [4.863, 7.545, 5.967], [9.75, 4.675, 6.465], [1.586, 1.961, 1.99], [8.129, 11.341, 2.025], [2.69, 10.03, 6.92], [7.693, 3.806, 11.028], [0.283, 5.89, 5.59], [2.816, 2.964, 5.546], [4.305, 8.779, 1.43], [5.306, 5.175, 7.112], [8.427, 3.709, 8.521], [4.15, 3.264, 7.806], [3.481, 1.637, 3.749]], "P": [[2.826, 2.403, 2.592], [7.905, 1.281, 2.516], [4.376, 10.786, 9.847], [8.09, 3.905, 1.111], [1.034, 10.089, 2.223], [5.275, 1.195, 1.609], [10.783, 4.676, 5.252], [2.228, 5.811, 9.882]], "Si": [[9.124, 6.508, 3.664], [5.755, 6.708, 7.062], [4.434, 7.639, 9.609], [1.324, 9.225, 6.681], [2.727, 3.498, 7.043], [9.446, 3.315, 7.341], [4.616, 7.21, 1.235], [1.852, 6.178, 5.898], [11.087, 9.732, 11.239], [7.275, 3.301, 9.541], [4.036, 9.908, 2.519], [6.383, 5.535, 2.81], [10.953, 10.787, 8.476], [8.988, 1.104, 5.333], [0.555, 7.036, 10.935], [3.532, 5.347, 3.333], [5.334, 8.963, 5.287], [8.011, 8.055, 5.821], [3.957, 11.009, 6.881], [0.47, 11.371, 4.767]]}}, "structure_relaxed_by_dft": {"cubic_cell_side_angstrom": 11.456, "positions_angstrom": {"B": [[2.913, 1.602, 5.185], [8.823, 10.496, 6.852], [10.149, 7.724, 1.255], [5.151, 4.206, 8.009], [6.353, 0.863, 10.451], [0.541, 1.981, 8.071]], "O": [[2.559, 10.54, 2.487], [2.709, 6.025, 4.547], [10.802, 2.646, 8.051], [0.868, 8.67, 2.377], [3.87, 0.888, 6.008], [4.785, 7.077, 11.099], [3.58, 11.38, 10.981], [6.023, 1.333, 0.274], [9.498, 7.413, 2.398], [0.688, 8.592, 10.663], [1.666, 0.878, 5.149], [4.983, 11.232, 2.02], [6.337, 1.681, 2.661], [8.432, 2.463, 1.579], [10.878, 6.75, 0.585], [0.649, 10.656, 0.833], [9.656, 11.116, 7.736], [8.758, 2.307, 6.385], [5.263, 10.188, 6.451], [5.595, 7.411, 8.577], [9.144, 4.882, 1.35], [6.734, 4.268, 1.863], [1.751, 7.709, 6.445], [2.095, 6.442, 11.401], [8.632, 9.157, 6.936], [11.405, 3.367, 5.08], [0.569, 0.627, 8.306], [0.28, 11.059, 3.18], [10.047, 5.215, 4.028], [5.93, 11.07, 10.076], [2.954, 3.955, 2.834], [7.329, 6.918, 6.686], [4.498, 9.472, 4.006], [4.134, 2.177, 1.54], [1.696, 2.646, 7.934], [4.128, 0.012, 8.495], [6.922, 8.815, 4.902], [2.83, 4.497, 9.826], [0.358, 9.491, 7.976], [0.556, 9.938, 5.448], [7.644, 5.962, 3.722], [10.529, 0.679, 5.156], [2.355, 5.121, 7.009], [5.999, 4.072, 9.088], [9.26, 7.541, 4.961], [8.392, 1.69, 3.943], [6.069, 6.838, 1.861], [4.22, 9.292, 9.7], [8.22, 11.243, 5.86], [10.653, 10.647, 10.088], [10.014, 8.979, 0.682], [0.729, 6.122, 9.588], [3.068, 6.958, 9.154], [3.556, 6.377, 2.07], [7.055, 1.678, 9.647], [5.126, 5.169, 3.727], [4.89, 7.627, 5.994], [9.817, 4.685, 6.521], [1.607, 1.998, 2.007], [8.167, 11.446, 2.017], [2.724, 10.03, 6.905], [7.643, 3.776, 11.093], [0.285, 5.876, 5.583], [2.791, 2.979, 5.573], [4.316, 8.823, 1.454], [5.31, 5.248, 7.126], [8.52, 3.668, 8.605], [4.179, 3.31, 7.802], [3.482, 1.653, 3.775]], "P": [[2.85, 2.421, 2.61], [7.92, 1.319, 2.534], [4.358, 10.825, 9.881], [8.068, 3.948, 1.108], [1.063, 10.121, 2.242], [5.29, 1.194, 1.606], [10.808, 4.681, 5.277], [2.268, 5.825, 9.928]], "Si": [[9.157, 6.539, 3.687], [5.773, 6.778, 7.088], [4.448, 7.686, 9.652], [1.336, 9.255, 6.691], [2.734, 3.517, 7.075], [9.519, 3.311, 7.39], [4.63, 7.256, 1.242], [1.846, 6.19, 5.912], [11.18, 9.738, 11.295], [7.306, 3.302, 9.574], [4.06, 9.962, 2.536], [6.398, 5.581, 2.821], [11.044, 10.819, 8.522], [9.018, 1.11, 5.358], [0.596, 7.031, 11.007], [3.549, 5.376, 3.348], [5.373, 9.044, 5.315], [8.052, 8.107, 5.852], [3.957, 11.055, 6.908], [0.456, 11.421, 4.77]]}}, "run_times": ["melt and quench on the learned potential PET-MAD-S 1.6 (with VASP's single points, to correct its pressure), 6 runs (98 to 103 atoms): 7,627 to 9,735 s each on 4 vCPUs (AMD EPYC).", "r²SCAN+rVV10 relaxation in VASP, 6 runs (98 to 103 atoms): 342 to 2,106 s each on 16 vCPUs (AMD EPYC, Intel Xeon).", "r²SCAN response to a field in VASP, 4 runs (98 to 103 atoms): 1,059 to 1,806 s each on 16 vCPUs (AMD EPYC, Intel Xeon).", "r²SCAN+rVV10 force constants in VASP, 4 runs (98 to 103 atoms): 525 to 1,599 s each on 16 vCPUs (AMD EPYC).", "r²SCAN+rVV10 elastic constants in VASP, 6 runs (98 to 103 atoms): 877 to 1,581 s each on 16 vCPUs (AMD EPYC).", "HSE06 levels in VASP, 4 runs (98 to 103 atoms): 160 to 196 s each on 16 vCPUs (AMD EPYC).", "r²SCAN optical spectrum in VASP, 4 runs (98 to 103 atoms): 563 to 1,007 s each on 16 vCPUs (AMD EPYC).", "r²SCAN response to a field in VASP (again, by damped steps, as the Born charges had missed their sum rule), 2 runs (103 atoms): 2,001 to 2,424 s each on 16 vCPUs (AMD EPYC)."]}